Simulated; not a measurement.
{"formula": "Rb2FeSbF6", "space_group": "I4/mmm", "property": "relaxed structure and formation energy", "method": {"name": "r²SCAN+U (U = 2.5 eV on Fe)", "program": "dft", "known_error": "On oxides and halides with a U in our tests, it missed measured formation enthalpies by 0.03 eV per atom and volumes by 1% on average. Its competing phases and elements may have used any of our builds. Put on one zero, their energies agreed within 0.13 meV per atom in nine of ten, but about one magnetic run in fifty ended in another state."}, "notes": ["A learned potential took the relaxation's first steps, and DFT finished it. No distortion of lower symmetry was looked for, except any that an order of spins or orbitals brings, so the crystal may be unstable against one.", "The values with spin–orbit coupling rest on a further run, with no atom moved and the spins started along c. All the others leave it out.", "The hull is built from a list of measured and predicted phases of these elements, in the same method. Most of those were relaxed by a learned potential and then loosely by DFT, which in a few left the potential's cell as it was.", "The energies of the metals with a U, and of O₂, F₂ and Cl₂, each have a shift that is fitted to measured formation enthalpies.", "In our tests on fluorides of Cr and Co, the method favoured the metal's higher valence by about 0.2 eV per metal atom, which bears on the energy above the hull.", "A label such as F1 counts that element's sites, in the structure's order.", "The formation energy is relative to bcc Rb, Fe's fitted energy, rhombohedral Sb and F₂'s fitted energy.", "Our list of phases has no other structure of this formula, so none was compared.", "Its gap is called direct or indirect in the zone of the magnetic cell, which is twice as large as the crystal's primitive cell and folds its bands.", "In our tests on five chlorides and bromides, the gap in r²SCAN with a U was up to 1.5 eV too narrow. We have tested no fluoride, whose gap may be several eV too narrow.", "r²SCAN+U can choose the wrong magnetic order, or give one to a crystal that really has none."], "caution": "Some of these results are doubtful; see the notes after them.", "structure": {"cell": {"a": 6.085, "c": 10.063}, "sites": [["Rb", "4d", 0, 0.5, 0.25], ["Fe", "2a", 0, 0, 0], ["Sb", "2b", 0, 0, 0.5], ["F", "4e", 0, 0, 0.1939], ["F", "8h", 0.247, 0.247, 0]], "relaxed_in": "r²SCAN+U (U = 2.5 eV on Fe)", "before_relaxation": {"source": "a calculated one from the Alexandria database", "space_group": "I4/mmm", "cell": {"a": 6.157, "c": 10.296}, "sites": [["Rb", "4d", 0, 0.5, 0.25], ["Fe", "2a", 0, 0, 0], ["Sb", "2b", 0, 0, 0.5], ["F", "4e", 0, 0, 0.193], ["F", "8h", 0.2484, 0.2484, 0]]}}, "values": {"formation_energy_eV_per_atom": -2.486, "energy_above_hull_meV_per_atom": 215, "band_gap_eV": 1.48, "gap_is_direct": false, "least_direct_gap_eV": 1.55, "density_g_per_cm3": 4.12, "volume_Å3_per_atom": 18.63, "magnetic_order": "antiferromagnetic", "kind_of_order_is_decided_in_this_method": true, "net_moment_μB_per_formula_unit": 0.0, "formation_energy_with_spin_orbit_eV_per_atom": -2.484, "band_gap_with_spin_orbit_eV": 1.45, "dimensions_of_bonding": 3, "is_polar": false, "nearest_neighbours_Å": {"Fe–F": 1.95, "Sb–F": 2.18, "Rb–F": 3.09}, "neighbours": {"Rb": "12 F (4 at 3.09 and 8 at 3.31 Å) [distorted RbF₁₂ cuboctahedron]", "Fe": "6 F (2 at 1.95 and 4 at 2.13 Å) [FeF₆ octahedron]", "Sb": "4 F at 2.18 Å [SbF₄ square]", "F1": "1 Fe at 1.95 Å and 4 Rb at 3.09 Å", "F2": "1 Fe at 2.13 Å, 1 Sb at 2.18 Å (Fe–F–Sb 180°) and 4 Rb at 3.31 Å"}, "shortest_distances_of_other_pairs_Å": {"Rb–Fe": 3.95, "Rb–Sb": 3.95}, "lowest_mixture_of_other_formulas": [{"formula": "RbFeF3", "space_group": "I4/mcm", "share_of_atoms": 0.5, "formation_energy_eV_per_atom": -2.786, "structure_is_by_analogy": true}, {"formula": "Rb2SbF5", "space_group": "Cmcm", "share_of_atoms": 0.267, "formation_energy_eV_per_atom": -2.842, "structure_is_by_analogy": true}, {"formula": "RbSbF4", "space_group": "P2_1/m", "share_of_atoms": 0.2, "formation_energy_eV_per_atom": -2.753, "structure_is_by_analogy": true}, {"formula": "Sb", "share_of_atoms": 0.033}], "energy_above_that_mixture_meV_per_atom": 215}, "notes_on_the_results": {"notes": ["Through its 6 F, Fe shares corners with 4 Sb. Through its 4 F, Sb shares corners with 4 Fe. That count leaves out Rb.", "Occupations of the d shells' natural orbitals, out of 1 for each spin, with U = 2.5 eV on Fe: Fe, majority 1.00 × 3, 0.99, 0.98 and minority 0.99, 0.12, 0.05, 0.04 × 2.", "The electrons with a U may settle in several states, and this is the lowest that a search found in this cell."]}, "run_times": {"relaxation_and_ground_state": ["The learned potential PET-OMat, first guess at the structure, which DFT may not use (10 atoms): 8 s on 4 vCPUs (AMD EPYC).", "r²SCAN+U single point, 13 runs: from 8 s (10 atoms, 4×4×4 k-mesh, spin-polarised, light settings) to 66 s (10 atoms, 6×6×6 k-mesh, spin-polarised) on 4 vCPUs (Intel Xeon), summing to 5.6 min.", "r²SCAN+U single point (20 atoms, 108 k-points, spin-polarised): 23 s on 16 vCPUs (Intel Xeon).", "r²SCAN+U search for the lowest filling of the orbitals, 2 runs (spin-polarised, light settings): 41 s (10 atoms, 16 k-points) and 53 s (20 atoms, 8 k-points) on 4 vCPUs (Intel Xeon).", "r²SCAN+U relaxation (10 atoms, 75 k-points, spin-polarised, 6 steps): 34 s on 4 vCPUs (Intel Xeon).", "r²SCAN+U single point with band energies, 3 runs (20 atoms, 108 k-points, spin-polarised): from 29 s (bands at 10 k-points) to 47 s (bands at 37 k-points) on 16 vCPUs (Intel Xeon), summing to 2.0 min.", "r²SCAN+U single point with band energies (20 atoms, 16 k-points, bands at 11 k-points, spin-polarised): 25 s on 4 vCPUs (Intel Xeon).", "r²SCAN+U+SOC single point with band energies (20 atoms, 16 k-points, bands at 11 k-points): 24 s on 16 vCPUs (Intel Xeon).", "Together these used 78 vCPU-minutes."]}}